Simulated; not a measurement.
{"formula": "Ni4TiGeO8", "space_group": "F-43m", "property": "phonon spectrum", "method": {"name": "harmonic phonons by finite displacements in r²SCAN+U", "program": "The DFT code for the forces and phonopy 4.13 for the interpolation, with our own scripts for the force constants and sums", "known_error": "In our tests of r²SCAN on magnetic insulators, mostly with a U, the highest optical frequency at Γ, without any longitudinal shift, was typically 1% from the measured one and at worst 35% (17 crystals), and the entropy, which lacks the spins' part, up to 22% too low (4)."}, "notes": ["The force constants are from frozen waves at 4 distinct wavevectors, on a superlattice that is at least 11 Å across.", "Its magnetic state has less symmetry than its space group, as has any distortion that comes with it, which can split modes, and where it makes two kinds of one named point, the softer is listed.", "The LO–TO splitting is from Born charges and ε∞ found by perturbation theory with PBEsol+U, on the crystal as relaxed in PBEsol+U, with a U of 6.2 eV on Ni, so the longitudinal modes and the highest frequency are less sure than the rest.", "The sums over the modes are given whether or not the crystal survives to each temperature, and leave out anharmonicity, thermal expansion and the spins' part.", "An instability between the calculated wavevectors could be missed, as could a weak one to a uniform strain.", "The Debye temperature is that of a Debye spectrum with the same mean frequency, and can lie far from the usual one, which rests on the sound waves.", "The dispersion's lines are in the reciprocal axes of the conventional cell, and run from Γ up to the wave that doubles the primitive cell. A point with * is interpolated, which is least sure for the lowest branches, and can make a real mode imaginary. At ζ = 0 the longitudinal modes have their shift for that direction. The moments make some equivalent directions unlike. Each line is only one of those, and its indices don't say which.", "The remaining notes are on the crystal's structure and ground state.", "In our tests on oxides of divalent Mn or Ni, the gap in r²SCAN with a U was mostly too narrow, by up to 1.8 eV.", "r²SCAN+U can choose the wrong magnetic order, or give one to a crystal that really has none."], "structure": {"cell": {"a": 8.298}, "sites": [["Ni", "16e", 0.6256, 0.6256, 0.6256], ["Ti", "4a", 0, 0, 0], ["Ge", "4c", 0.25, 0.25, 0.25], ["O", "16e", 0.3744, 0.3744, 0.3744], ["O", "16e", 0.8723, 0.8723, 0.8723]], "relaxed_in": "r²SCAN+U (U = 2.4 eV on Ni and 1.4 eV on Ti)", "starting_structure": "a calculated one from the Materials Project"}, "values": {"has_imaginary_modes": false, "highest_frequency_cm-1": 787, "optical_frequencies_at_gamma_cm-1": [163, 163, 164, 194, 194, 196, 211, 212, 212, 229, 230, 314, 314, 314, 325, 325, 326, 327, 335, 336, 395, 395, 395, 398, 398, 398, 475, 476, 496, 496, 497, 633, 633, 634, 646, 646, 647, 714, 772], "frequencies_at_zone_boundary_cm-1": {"L": [115, 115, 125, 125, 156, 184, 184, 193, 208, 208, 223, 232, 264, 264, 265, 299, 299, 321, 341, 342, 354, 364, 376, 377, 387, 387, 397, 397, 463, 464, 464, 483, 483, 492, 633, 633, 648, 649, 670, 705, 752, 787], "X": [133, 133, 147, 147, 181, 181, 194, 200, 208, 208, 218, 218, 237, 272, 277, 285, 304, 304, 326, 332, 380, 380, 388, 388, 395, 395, 423, 427, 431, 440, 449, 474, 474, 478, 631, 631, 654, 654, 701, 718, 744, 768]}, "dispersion_cm-1": {"(ζ, 0, 0)": {"ζ = 0": [0, 0, 0, 163, 163, 164, 194, 195, 196, 211, 212, 212, 229, 230, 314, 314, 314, 325, 326, 327, 335, 336, 340, 395, 395, 395, 398, 398, 439, 475, 476, 496, 497, 498, 633, 634, 644, 646, 647, 714, 767, 772], "ζ = 1/2*": [78, 78, 141, 160, 160, 178, 179, 195, 197, 208, 208, 212, 223, 268, 309, 314, 315, 315, 321, 333, 347, 347, 366, 387, 388, 398, 398, 407, 441, 464, 474, 480, 489, 489, 633, 633, 650, 650, 671, 713, 752, 778], "ζ = 1": [133, 134, 147, 147, 181, 182, 194, 200, 208, 208, 218, 218, 237, 271, 275, 284, 304, 305, 327, 332, 380, 381, 387, 387, 396, 396, 422, 426, 431, 440, 448, 474, 475, 479, 631, 632, 654, 654, 701, 718, 744, 768]}, "(ζ, ζ, 0)": {"ζ = 0": [0, 0, 0, 163, 163, 164, 194, 195, 196, 211, 212, 212, 229, 230, 314, 314, 314, 325, 326, 327, 335, 336, 340, 395, 395, 395, 398, 398, 439, 475, 476, 496, 497, 498, 633, 634, 644, 646, 647, 714, 767, 772], "ζ = 1/2*": [102, 112, 146, 161, 167, 176, 186, 186, 189, 202, 204, 236, 255, 273, 284, 295, 300, 318, 342, 347, 350, 356, 371, 378, 388, 390, 396, 419, 452, 466, 468, 473, 477, 495, 634, 634, 640, 648, 690, 710, 748, 778], "ζ = 1": [133, 133, 147, 147, 181, 181, 194, 200, 208, 208, 218, 218, 237, 272, 277, 285, 304, 304, 326, 332, 380, 380, 388, 388, 395, 395, 423, 427, 431, 440, 449, 474, 474, 478, 631, 631, 654, 654, 701, 718, 744, 768]}, "(ζ, ζ, ζ)": {"ζ = 0": [0, 0, 0, 163, 163, 164, 194, 194, 196, 211, 211, 211, 229, 230, 314, 314, 314, 325, 326, 327, 335, 336, 340, 395, 395, 395, 398, 398, 439, 475, 476, 496, 497, 498, 633, 633, 645, 646, 647, 714, 767, 772], "ζ = 1/4*": [64, 65, 127, 159, 159, 159, 190, 191, 196, 197, 205, 220, 252, 252, 308, 312, 312, 328, 329, 333, 333, 347, 348, 385, 390, 390, 403, 403, 450, 469, 469, 490, 491, 496, 633, 634, 647, 647, 656, 712, 757, 782], "ζ = 1/2": [115, 115, 125, 125, 156, 184, 184, 193, 208, 208, 223, 232, 264, 264, 265, 299, 299, 321, 341, 342, 354, 364, 376, 377, 387, 387, 397, 397, 463, 464, 464, 483, 483, 492, 633, 633, 648, 649, 670, 705, 752, 787]}}, "density_of_states": {"bin_width_cm-1": 40, "percent_of_modes": [0, 1, 2, 6, 12, 7, 6, 8, 8, 13, 4, 10, 4, 0, 0, 5, 5, 4, 2, 2]}, "mean_frequency_cm-1": 377, "mean_frequency_by_element_cm-1": {"Ni": 232, "Ti": 367, "Ge": 290, "O": 461}, "debye_temperature_of_the_mean_frequency_K": 723, "widest_gap_cm-1": 132, "branch_groups": [{"branches": 34, "range_cm-1": [0, 499], "kinetic_energy_percent": {"O": 51, "Ni": 35}}, {"branches": 6, "range_cm-1": [631, 722], "kinetic_energy_percent": {"O": 81, "Ti": 11}}, {"branches": 2, "range_cm-1": [744, 787], "kinetic_energy_percent": {"O": 87}}], "zero_point_energy_meV_per_atom": 70.1, "vibrational_free_energy_meV_per_atom": {"50 K": 70, "100 K": 69, "200 K": 62, "298 K": 49, "600 K": -29, "1000 K": -188}, "vibrational_entropy_J_per_K_mol_atoms": {"50 K": 0.5, "100 K": 3.0, "200 K": 10.2, "298 K": 16.9, "600 K": 31.7, "1000 K": 43.8}, "isochoric_heat_capacity_J_per_K_mol_atoms": {"50 K": 1.6, "100 K": 6.4, "200 K": 14.5, "298 K": 18.7, "600 K": 23.0, "1000 K": 24.2}, "isochoric_specific_heat_at_298_K_J_per_g_K": 0.543, "mean_on_site_force_constant_N_per_m": {"Ni": 214, "Ti": 506, "Ge": 495, "O": 226}, "rms_displacement_along_one_axis_at_298_K_Å": {"Ni": 0.063, "Ti": 0.059, "Ge": 0.056, "O": 0.071}, "rms_displacement_along_one_axis_at_0_K_Å": {"Ni": 0.038, "Ti": 0.037, "Ge": 0.033, "O": 0.052}}, "ground_state": {"method": "r²SCAN+U", "program": "dft", "energy_above_hull_meV_per_atom": 2, "magnetic_order": "antiferromagnetic"}, "notes_on_the_results": {"notes": ["The optical frequencies at Γ are without the shift of the longitudinal modes, which takes none above the highest.", "The zone's boundary is listed only where a wave doubles the cell. The softest mode there has 64% of its kinetic energy on Ni and 24% on O, and moves the atoms mostly across the wavevector. Ni moves furthest.", "The forces are those of its calculated antiferromagnetic order at 0 K."]}, "run_times": {"this_property": ["r²SCAN+U single point (28 atoms, 64 k-points, spin-polarised): 58 s on 4 vCPUs (AMD EPYC).", "r²SCAN+U single point, 59 runs (spin-polarised): from 23 s (28 atoms, 64 k-points) to 1.9 min (56 atoms, 32 k-points) on 16 vCPUs, summing to 60 min.", "PBEsol+U single point, 2 runs (28 atoms, spin-polarised): 13 s (36 k-points) and 52 s (150 k-points) on 4 vCPUs.", "PBEsol+U relaxation (28 atoms, 36 k-points, spin-polarised, 5 steps): 13 s on 16 vCPUs (AMD EPYC).", "PBEsol+U single point with band energies (28 atoms, 150 k-points, bands at 65 k-points, spin-polarised): 5 s on one H100 GPU.", "PBEsol+U single point with band energies (28 atoms, 150 k-points, bands at 32 k-points, spin-polarised): 67 s on 4 vCPUs (AMD EPYC 9R45).", "PBEsol+U DFPT permittivity and Born charges with their ground state (28 atoms, 64 k-points, 64-point k-mesh for the field's response in a reduced basis, spin-polarised): 4.7 min on 16 vCPUs (AMD EPYC).", "phonopy, phonon spectrum and thermal properties from given force constants (14 atoms): 6 s on 4 vCPUs (AMD EPYC).", "phonopy, phonon density of states from given force constants (14 atoms): 4 s on 4 vCPUs (AMD EPYC).", "phonopy, phonon dispersion from given force constants (14 atoms): 2 s on 4 vCPUs (AMD EPYC).", "Together these used 18 vCPU-hours and 5 s of an H100."]}}